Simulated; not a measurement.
{"formula": "Rh2MnSn", "space_group": "I4/mmm", "property": "relaxed structure and ground state", "method": {"name": "optB86b-vdW", "program": "VASP 6.6.1", "in_general": "The crystal is relaxed with density functional theory in VASP, a plane-wave PAW code, using optB86b-vdW, a nonlocal van der Waals functional, with spin. DFT starts from a learned potential's guess (PET-MAD or PET-OMat) where that lies near the starting structure, and from the starting structure too where the guess goes far. A few collinear magnetic orders are tried wherever a moment survives, and the relaxation keeps the starting symmetry unless such an order lowers it. All this is at 0 K, for perfectly ordered crystals, without zero-point energy, spin–orbit coupling or a Hubbard U. VASP gives the energies, forces and stresses, and our own optimiser moves the atoms and the cell, with the stress corrected for the finite cutoff.", "caveats": ["This functional's exchange is a GGA's, which makes a magnetic insulator's gap far too narrow, or closes it. In our test rev-vdW-DF2 gave NiCl₂ 1.0 eV, where HSE06 gave 4.2."]}, "notes": ["This functional's exchange is a GGA's, which makes a magnetic insulator's gap far too narrow, or closes it. In our test rev-vdW-DF2 gave NiCl₂ 1.0 eV, where HSE06 gave 4.2."], "values": {"volume_Å3_per_atom": 15.15, "density_g_per_cm3": 10.39, "formation_energy_eV_per_atom": -0.413, "band_gap_eV": 0.0, "magnetic_order": "antiferromagnetic", "net_spin_moment_μB_per_formula_unit": 0.0, "largest_atomic_spin_moment_μB": 3.7}, "structure": {"cell": {"a": 4.193, "c": 6.895}, "sites": [["Rh", "4d", 0, 0.5, 0.25], ["Mn", "2a", 0, 0, 0], ["Sn", "2b", 0, 0, 0.5]], "relaxed_in": "optB86b-vdW", "starting_structure": "a measured one from the Crystallography Open Database", "before_relaxation": {"space_group": "Fm-3m", "cell": {"a": 6.242}, "sites": [["Rh", "8c", 0.25, 0.25, 0.25], ["Mn", "4a", 0, 0, 0], ["Sn", "4b", 0.5, 0.5, 0.5]]}}, "measured": ["The calculation began from the structure of COD 1539535 (Suits, Solid State Communications 18, 423, 1976)."], "notes_on_the_results": {"notes": ["Relaxed Rh₂MnSn: space group I4/mmm, 4 atoms in the primitive cell, 15.15 Å³ per atom, 10.39 g/cm³", "The crystal began in space group Fm-3m with 4 atoms in the primitive cell, and lost some of that symmetry.", "Neighbours: Rh has 4 Mn at 2.71 Å, 4 Sn at 2.71 Å and 4 Rh at 2.97 Å [cuboctahedron]. Mn has 8 Rh at 2.71 Å and 4 Sn at 2.97 Å [cuboctahedron]. Sn has 8 Rh at 2.71 Å and 4 Mn at 2.97 Å [cuboctahedron].", "Formation energy: −0.413 eV per atom, from fcc Rh (space group Fm-3m), antiferromagnetic γ-Mn (space group I4/mmm, not its usual form) and white Sn (space group I4_1/amd; optB86b-vdW puts this form 23 meV per atom lower than grey Sn).", "Magnetism: antiferromagnetic, with no net moment. Spins are parallel out to 4.19 Å, and opposed in all of the Mn–Mn pairs at 4.55 Å and in none at 5.93 Å. The spins form alternating (001) layers, 3.4 Å apart. In the usual cubic axes of the undistorted crystal, they are (100) layers. The moments within atomic spheres, whose radii are about 0.4 of each atom's shortest bond and so grow with it, are Mn ±3.70, Sn ±0.03 μB.", "This is the lowest state found from six collinear starts. On the structure to which parallel spins first relaxed, rougher runs with fewer k-points give the states these energies in meV per Mn, by the share of Mn–Mn pairs that are opposed: parallel, 0; 1/4 at 4.42 Å and half at 6.25 Å, +38; this order (2/3 at 4.42 Å and none at 6.25 Å), +50; 2/3 at 4.42 Å and 1/3 at 6.25 Å, +52. With each relaxed and with the full k-points, this state lies 45 meV per Mn below parallel spins. The list leaves out further states, from +61 up.", "This order ends lower than in the list, after a relaxation that strains the crystal by up to 9.9%.", "Parallel spins gain 12.2 meV per Mn by a distortion that changes the crystal's symmetry, to which an opposed order led, and the comparison allows for that.", "Band gap (optB86b-vdW): none, so it is a metal. Its electrons could fill whole bands, but these overlap the next by at least 1.15 eV. The density of states at the Fermi level, averaged over about 0.1 eV, is 0.22 per eV per atom."]}, "run_times": {"this_calculation": ["VASP, optB86b-vdW single point, 10 runs (spin-polarised): from 23 s (4 atoms, 4×4×4 k-mesh, light settings) to 3.8 min (8 atoms, 384 k-points) on 16 vCPUs (AMD EPYC), summing to 18 min.", "VASP, optB86b-vdW single point, 2 runs (16 atoms, 128 k-points, spin-polarised, light settings): 2.3 to 6.7 min each on 32 vCPUs.", "The learned potential PET-OMat, finite-difference Hessian to precondition DFT's relaxation, 6 runs: from 10 s (4 atoms) to 12 s (8 atoms) on 4 vCPUs (AMD EPYC), summing to 69 s.", "VASP, optB86b-vdW relaxation, 6 runs (spin-polarised): from 1.8 min (4 atoms, 7×7×7 k-mesh, 3 steps) to 11 min (8 atoms, 150 k-points, 7 steps) on 16 vCPUs (AMD EPYC), summing to 36 min.", "VASP, optB86b-vdW single point with band energies (8 atoms, 384 k-points, bands at 123 k-points, spin-polarised): 8.2 min on 16 vCPUs (AMD EPYC).", "Together these used 21 vCPU-hours."]}}